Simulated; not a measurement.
{"material": "amorphous LaAlO₃", "defect": "O vacancy", "method": "These results are calculated by density functional theory, in the hybrid HSE06 unless a key names another functional. The film is modelled by 6 periodic cells, with no surface, which were chosen from 8 for a low energy and a wide gap. First the learned potential PET-MAD-S 1.6 quenched them from the melt at about 60 K/ps, with springs to keep hot anions from pairing. r²SCAN then aged each by keeping whichever of over 100 local disturbances lowered it, and r²SCAN+rVV10 relaxed it to zero stress. Plain r²SCAN then relaxed its atoms once more. Each site is a random O atom of a cell. The film only relaxes about the defect, and isn't melted or annealed with it. The search can move the defect by a bond or more, and to another place at each charge. Our plane-wave PAW DFT code relaxed each charge at fixed volume and spin, first in r²SCAN (500 eV) from distorted starts and from the neighbouring charges' structures, and then in HSE06 (450 eV) from the best of those, at the k-point (¼, ¼, ¼), with Γ too for the band edges. Spin–orbit coupling and zero-point motion are left out. Charged cells have Kumagai and Oba's correction, and vertical levels that of Gake et al., both in our own code, with the film's dielectric constants from perturbation theory in r²SCAN, at Γ in one to three of its cells.", "known_error": "In our tests, mostly on vacancies, H and main-group guests in oxides and nitrides, a site's thermodynamic level in HSE06 moved by 0.05 eV in VASP at the same structures (root mean square), by 0.2 in a cell four times as large, and by 0.2 with 60% more starts, which moved a mean of six sites by 0.1. Most hardly moved, and a few by 1 eV or more. Those starts moved HSE06's vertical levels by 0.4 eV, and formation energies in both HSE06 and r²SCAN by 0.2, apart from two sites in Si₃N₄. Where we compared them, HSE06's gaps of such cells lay from about 1.5 eV under measured ones (SiO₂ and AlN) to about 1 over (Nb₂O₅), so whether a level near an edge is in a real film's gap isn't settled.", "check_against_measurements": "In HSE06, eleven vertical levels in amorphous oxides were 0.9 eV from measured absorption, photoemission and detrapping energies (root mean square), which misses our bar of 0.6, though an absorption also has the attraction that these leave out. The error in a change was 1.2 eV, against 2.1 for predicting none. HSE06's thermodynamic levels in two silicate glasses failed against redox potentials in melts: under 80% of pairs were in order, and changes were worse than predicting none. A melt compensates each charge and these cells don't, and the errors follow the defect's charge, by about 1 eV for each unit.", "definitions": "A level is the Fermi level at which two relaxed charges are equal in energy, whatever barrier lies between them. A vertical level keeps the atoms of its first charge, and has no attraction between electron and hole. Each method's edges are its own highest filled and lowest empty levels of the same cell with nothing added. They can be tail states, and they and the film's own traps can lie on the miscoordinated atoms that a fast quench leaves. U is the level at which a charge gains an electron less that at which it loses one. It is given only at sites where every carrier is on or beside the defect, so its mean needn't be the difference of the mean levels. A carrier counts as spread if under about half of it lies in a sphere of 15 atoms' volume. So small a cell can't hold a shallow, hydrogen-like state. A state with no unpaired electron is spin-restricted. Each method has its own state of each charge, which is the lowest that it found, except that one with a spread carrier has to be 0.7 eV lower to count, and one with a carrier trapped elsewhere 0.5 eV. Charges that weren't tried can be lower, as the film itself can trap further carriers. A bond is any contact within 0.45 Å of the covalent radii's sum that no third atom bridges at over 80°. Formation energies have the Fermi level at the method's own valence edge, and exchange atoms with O₂ molecules. They leave out what the glass itself gained, where undoing the defect shows a gain. That as first relaxed is of the vacancy where it was made, with no search. An atom's spin or share is that in its Voronoi cell.", "charges_tried": ["+2", "+1", "0", "−1", "−2"], "site": "4 of 6", "place_angstrom": [9.17, 7.18, 0.04], "bonds_of_the_O_that_was_there_in_r2scan": "Al at 1.75, La at 2.33, La at 2.44, La at 3.06 Å", "the_host_cells_atoms_by_number_of_bonds_in_r2scan": {"Al": {"4": 18, "5": 3}, "La": {"5": 1, "6": 6, "7": 10, "8": 4}, "O": {"3": 24, "4": 37, "5": 2}}, "structure_before_relaxing_made_from_the_r2scan_host": {"lattice_angstrom": [[11.902, 0.351, 0.035], [0.346, 11.219, -0.423], [0.026, -0.409, 11.36]], "positions_angstrom": {"Al1": [9.3, 8.89, 8.03], "Al2": [11.75, 7.16, 7.25], "Al3": [11.86, 4.49, 6.2], "Al4": [4.35, 1.67, 6.8], "Al5": [8.43, 8.56, 0.82], "Al6": [2.98, 4.96, 9.39], "Al7": [7.0, 9.37, 9.69], "Al8": [3.85, 4.18, 2.3], "Al9": [6.9, 2.57, 5.66], "Al10": [3.5, 7.81, 3.26], "Al11": [11.81, 8.93, 9.89], "Al12": [4.44, 10.61, 8.64], "Al13": [4.52, 2.49, 10.44], "Al14": [7.47, 3.2, 0.11], "Al15": [6.92, 3.77, 2.6], "Al16": [9.24, 3.97, 4.76], "Al17": [11.14, 1.96, 3.05], "Al18": [2.06, 10.48, 10.51], "Al19": [3.44, 1.39, 0.8], "Al20": [4.9, 1.44, 3.65], "Al21": [9.99, 2.93, 9.36], "La22": [5.13, 9.78, 1.43], "La23": [1.77, 1.89, 4.65], "La24": [2.36, 7.33, 0.39], "La25": [8.06, 5.72, 7.54], "La26": [3.8, 4.68, 5.91], "La27": [9.76, 8.42, 4.97], "La28": [6.03, 10.13, 5.41], "La29": [9.62, 0.05, 11.1], "La30": [11.67, 9.86, 2.2], "La31": [1.97, 9.15, 6.77], "La32": [8.18, 0.57, 3.15], "La33": [9.5, 5.98, 2.02], "La34": [11.05, 5.88, 10.09], "La35": [6.25, 5.96, 11.46], "La36": [5.01, 7.25, 8.21], "La37": [10.38, 0.74, 6.16], "La38": [7.34, 1.38, 8.5], "La39": [1.22, 1.65, 8.37], "La40": [0.93, 6.02, 3.69], "La41": [6.2, 6.78, 4.0], "La42": [1.05, 3.59, 0.58], "O43": [6.67, 6.02, 9.24], "O44": [5.27, 9.36, 9.53], "O45": [6.36, 11.12, 3.05], "O46": [8.87, 2.27, 10.58], "O47": [7.46, 8.31, 5.11], "O48": [4.96, 0.54, 7.99], "O49": [7.23, 2.28, 1.58], "O50": [0.37, 2.91, 2.79], "O51": [3.19, 5.73, 7.82], "O52": [6.2, 2.88, 10.28], "O53": [7.64, 4.69, 0.99], "O54": [12.26, 10.57, 10.26], "O55": [4.11, 6.01, 10.33], "O56": [9.74, 10.0, 6.77], "O57": [2.66, 10.66, 8.82], "O58": [8.08, 4.72, 3.63], "O59": [3.86, 3.14, 0.79], "O60": [9.28, 10.05, 1.13], "O61": [11.23, 5.34, 0.81], "O62": [9.39, 4.5, 8.97], "O63": [1.52, 5.15, 10.35], "O64": [2.8, 2.41, 6.84], "O65": [12.05, 8.43, -0.02], "O66": [2.43, 5.17, 1.93], "O67": [9.97, 7.36, 7.38], "O68": [11.64, 3.03, 9.91], "O69": [3.3, 3.22, 9.47], "O70": [9.7, 1.56, 8.29], "O71": [3.51, 6.43, 4.32], "O72": [8.2, 3.64, 6.13], "O73": [6.38, 2.58, 3.97], "O74": [10.9, 7.7, 3.02], "O75": [7.8, 10.93, 9.62], "O76": [3.91, 0.74, 2.31], "O77": [11.94, 5.48, 7.62], "O78": [2.93, 9.75, 0.13], "O79": [1.45, 4.36, 5.23], "O80": [5.48, 4.82, 2.44], "O81": [4.25, 0.88, 5.23], "O82": [11.83, 2.78, 6.47], "O83": [4.68, 8.94, 3.89], "O84": [0.63, 7.84, 8.44], "O85": [10.08, 10.42, 3.91], "O86": [5.85, 6.05, 6.28], "O87": [10.1, 9.11, 9.56], "O88": [4.31, 0.71, 10.6], "O89": [1.86, 8.15, 2.77], "O90": [4.45, 7.54, 1.73], "O91": [7.6, 8.51, 8.27], "O92": [3.75, 3.02, 3.64], "O93": [6.97, 8.97, -0.08], "O94": [0.71, -0.14, 6.87], "O95": [4.27, 9.36, 7.08], "O96": [5.56, 2.94, 6.74], "O97": [7.63, 7.64, 2.16], "O98": [1.78, 1.26, 0.33], "O99": [10.35, 1.06, 1.81], "O100": [12.06, 0.73, 3.94], "O101": [12.3, 7.82, 5.73], "O102": [7.41, 0.93, 6.06], "O103": [10.54, 5.09, 5.1], "O104": [9.74, 2.4, 4.11]}}, "gap_in_hse06_ev": 5.37, "gap_in_r2scan_ev": 4.31, "levels": [{"charges": "+2/+1", "above_valence_edge_in_hse06_ev": 3.44, "below_conduction_edge_in_hse06_ev": 1.94, "above_valence_edge_in_r2scan_ev": 2.67}, {"charges": "+1/0", "above_valence_edge_in_hse06_ev": 4.0, "below_conduction_edge_in_hse06_ev": 1.37, "above_valence_edge_in_r2scan_ev": 3.27}, {"charges": "0/−1", "above_valence_edge_in_hse06_ev": 4.84, "below_conduction_edge_in_hse06_ev": 0.53, "above_valence_edge_in_r2scan_ev": 4.06, "notes_on_hse06": ["Here a carrier lies mainly on the film's atoms beyond the defect's first neighbours at charge −1, in a trap that the film has anyway or that the defect made, or the defect has moved."]}, {"charges": "−1/−2", "above_valence_edge_in_hse06_ev": 5.24, "below_conduction_edge_in_hse06_ev": 0.13, "above_valence_edge_in_r2scan_ev": 4.49, "notes_on_hse06": ["Here a carrier lies mainly on the film's atoms beyond the defect's first neighbours at charge −1 and −2, in a trap that the film has anyway or that the defect made, or the defect has moved."]}], "vertical_levels": [{"from_charge": "+2", "to_charge": "+1", "above_valence_edge_in_hse06_ev": 5.21, "below_conduction_edge_in_hse06_ev": 0.16}, {"from_charge": "+1", "to_charge": "+2", "above_valence_edge_in_hse06_ev": 1.82, "below_conduction_edge_in_hse06_ev": 3.56}, {"from_charge": "+1", "to_charge": "0", "above_valence_edge_in_hse06_ev": 5.04, "below_conduction_edge_in_hse06_ev": 0.33}, {"from_charge": "0", "to_charge": "+1", "above_valence_edge_in_hse06_ev": 2.89, "below_conduction_edge_in_hse06_ev": 2.49}], "u_by_charge_in_hse06_ev": {"+1": 0.56}, "neutral_formation_energy_as_first_relaxed_in_hse06_ev": 6.07, "neutral_formation_energy_as_first_relaxed_in_r2scan_ev": 6.34, "gained_by_the_glass_itself_in_hse06_ev": 0.02, "gained_by_the_glass_itself_in_r2scan_ev": 0.02, "states_in_hse06": [{"charge": "+2", "unpaired_electrons": 0, "lowest_of_the_charges_tried_at_fermi_levels": "below 3.44 eV", "formation_energy_in_hse06_ev": -1.35, "formation_energy_in_r2scan_ev": 0.4, "correction_included_in_hse06_ev": 0.35, "O_atoms_that_moved_over_1.2_angstrom_and_may_have_moved_the_defect": 1, "unpaired_electrons_tried_in_either_method": [0], "starts": {"HSE06": 1, "r²SCAN": 12}, "largest_force_ev_per_angstrom": 0.04, "relaxed_positions_of_atoms_that_moved_over_0.15_angstrom": {"Al2": [11.78, 7.28, 7.07], "Al5": [8.32, 8.64, 1.09], "Al6": [3.15, 4.9, 9.47], "Al10": [3.42, 8.04, 3.42], "Al17": [10.94, 2.07, 3.01], "Al19": [3.27, 1.48, 0.88], "La22": [5.01, 9.99, 0.98], "La23": [1.82, 1.79, 4.77], "La28": [5.8, 10.13, 5.38], "La31": [2.19, 9.22, 6.53], "La32": [8.07, 0.56, 3.28], "La33": [9.75, 5.59, 2.17], "La34": [11.35, 5.86, 9.74], "La42": [0.9, 3.67, 0.55], "O44": [5.35, 9.39, 9.74], "O45": [6.21, 11.08, 2.95], "O47": [7.31, 8.47, 4.65], "O50": [-0.41, 3.29, 2.47], "O51": [3.34, 5.69, 7.91], "O52": [6.26, 2.73, 10.32], "O55": [4.17, 6.01, 10.47], "O60": [9.3, 9.98, 1.28], "O61": [11.08, 5.54, 0.46], "O65": [12.12, 8.37, -0.16], "O68": [11.7, 3.12, 9.81], "O69": [3.44, 3.17, 9.47], "O76": [3.71, 0.76, 2.36], "O77": [12.04, 5.59, 7.41], "O79": [1.42, 4.28, 5.07], "O83": [3.77, 9.25, 4.61], "O88": [4.26, 0.63, 10.8], "O90": [4.61, 7.97, 2.08], "O93": [7.11, 8.82, -0.1], "O94": [0.9, -0.04, 6.67], "O95": [4.41, 9.33, 7.32], "O97": [7.95, 7.2, 1.89], "O98": [1.63, 1.33, 0.33], "O99": [10.2, 0.99, 1.88], "O100": [12.06, 0.95, 3.79], "O101": [12.36, 7.95, 5.59], "O102": [7.24, 0.9, 6.05], "O104": [9.61, 2.31, 4.22]}}, {"charge": "+1", "unpaired_electrons": 1, "carriers": "on or beside the defect", "lowest_of_the_charges_tried_at_fermi_levels": "above 3.44 eV and below 4.00 eV", "formation_energy_in_hse06_ev": 2.08, "formation_energy_in_r2scan_ev": 3.08, "correction_included_in_hse06_ev": 0.03, "atoms_with_most_spin": [{"atom": "Al5", "spin": 0.47, "from_where_the_vacancy_was_made_angstrom": 1.8, "bonds": "O at 1.72, O at 1.76, O at 1.77 Å"}, {"atom": "La33", "spin": 0.12, "from_where_the_vacancy_was_made_angstrom": 2.4, "bonds": "O at 2.19, O at 2.40, O at 2.41, O at 2.44, O at 2.46 Å"}], "unpaired_electrons_tried_in_either_method": [1], "starts": {"HSE06": 1, "r²SCAN": 24}, "largest_force_ev_per_angstrom": 0.035, "relaxed_positions_of_atoms_that_moved_over_0.15_angstrom": {"Al12": [4.48, 10.84, 8.93], "La34": [11.2, 5.8, 9.93], "O61": [11.11, 5.36, 0.69], "O71": [3.63, 6.34, 4.2], "O83": [4.74, 8.9, 3.72], "O88": [4.36, 0.76, 10.74], "O95": [4.2, 9.0, 6.7], "O97": [7.67, 7.52, 2.03]}}, {"charge": "0", "unpaired_electrons": 0, "carriers": "on or beside the defect", "lowest_of_the_charges_tried_at_fermi_levels": "above 4.00 eV and below 4.84 eV", "formation_energy_in_hse06_ev": 6.08, "formation_energy_in_r2scan_ev": 6.35, "other_minima": [{"uncorrected_energy_over_this_in_hse06_ev": 0.67, "unpaired_electrons": 2, "carriers": "some trapped elsewhere in the film"}], "unpaired_electrons_tried_in_either_method": [0, 2], "starts": {"HSE06": 3, "r²SCAN": 23}, "largest_force_ev_per_angstrom": 0.034, "relaxed_positions_of_atoms_that_moved_over_0.15_angstrom": {"Al12": [4.49, 10.84, 8.91], "O44": [5.29, 9.39, 9.35], "O83": [4.74, 8.9, 3.75], "O95": [4.19, 9.01, 6.7]}}, {"charge": "−1", "unpaired_electrons": 1, "carriers": "some trapped elsewhere in the film", "lowest_of_the_charges_tried_at_fermi_levels": "above 4.84 eV and below 5.24 eV", "formation_energy_in_hse06_ev": 10.92, "formation_energy_in_r2scan_ev": 10.41, "correction_included_in_hse06_ev": 0.15, "O_atoms_that_moved_over_1.2_angstrom_and_may_have_moved_the_defect": 1, "atoms_with_most_spin": [{"atom": "La27", "spin": 0.23, "from_where_the_vacancy_was_made_angstrom": 5.1, "bonds": "O at 2.29, O at 2.31, O at 2.39, O at 2.50, O at 2.65, O at 3.09 Å"}, {"atom": "La41", "spin": 0.22, "from_where_the_vacancy_was_made_angstrom": 4.9, "bonds": "O at 2.28, O at 2.41, O at 2.44, O at 2.63, O at 2.83, O at 2.88, O at 2.96 Å"}, {"atom": "La25", "spin": 0.13, "from_where_the_vacancy_was_made_angstrom": 4.2, "bonds": "O at 2.23, O at 2.33, O at 2.46, O at 2.60, O at 2.65, O at 2.87 Å"}], "other_minima": [{"uncorrected_energy_over_this_in_hse06_ev": 0.13, "unpaired_electrons": 1}, {"uncorrected_energy_over_this_in_hse06_ev": 0.31, "unpaired_electrons": 1}], "unpaired_electrons_tried_in_either_method": [1], "starts": {"HSE06": 3, "r²SCAN": 20}, "largest_force_ev_per_angstrom": 0.022, "relaxed_positions_of_atoms_that_moved_over_0.15_angstrom": {"Al5": [8.53, 8.35, 0.8], "Al7": [7.04, 9.24, 9.77], "Al10": [3.31, 8.01, 3.5], "Al14": [7.56, 3.05, 0.03], "Al15": [6.92, 3.66, 2.48], "La22": [5.07, 9.9, 1.08], "La27": [9.43, 8.43, 5.0], "La28": [5.64, 10.16, 5.37], "La29": [9.58, -0.11, 11.26], "La30": [11.54, 9.76, 2.32], "La31": [2.13, 9.13, 6.61], "La32": [8.04, 0.47, 3.28], "La33": [9.52, 5.89, 2.16], "La35": [6.37, 5.85, 11.46], "La38": [7.55, 1.0, 8.32], "La41": [6.3, 6.65, 4.02], "O44": [5.31, 9.41, 9.73], "O45": [6.16, 11.07, 2.97], "O46": [9.0, 2.1, 10.56], "O47": [7.15, 8.63, 4.75], "O49": [7.27, 2.14, 1.51], "O52": [6.31, 2.71, 10.2], "O53": [7.72, 4.55, 0.91], "O55": [4.15, 6.05, 10.48], "O56": [9.34, 10.22, 6.95], "O58": [8.08, 4.5, 3.53], "O60": [9.14, 9.96, 1.24], "O67": [9.95, 7.49, 7.26], "O69": [3.45, 3.26, 9.44], "O70": [9.72, 1.75, 8.11], "O74": [10.76, 7.66, 3.17], "O75": [7.88, 10.75, 9.66], "O83": [3.57, 9.28, 4.64], "O89": [1.7, 8.06, 2.75], "O90": [4.45, 7.98, 2.13], "O91": [7.58, 8.35, 8.35], "O93": [7.0, 8.78, -0.06], "O95": [4.38, 9.32, 7.31], "O96": [5.47, 3.05, 6.62], "O97": [7.64, 7.36, 2.11], "O99": [10.33, 0.88, 1.94], "O102": [7.25, 0.93, 5.94], "O103": [10.57, 4.95, 5.05]}}, {"charge": "−2", "unpaired_electrons": 0, "carriers": "some trapped elsewhere in the film", "lowest_of_the_charges_tried_at_fermi_levels": "above 5.24 eV", "formation_energy_in_hse06_ev": 16.17, "formation_energy_in_r2scan_ev": 14.89, "correction_included_in_hse06_ev": 0.52, "trapped_pairs": [{"what": "a pair of electrons", "mainly_on": [{"atom": "Al18", "share": 0.22, "from_where_the_vacancy_was_made_angstrom": 6.3, "bonds": "O at 1.84, O at 1.85, O at 1.86, O at 1.88 Å"}, {"atom": "Al11", "share": 0.13, "from_where_the_vacancy_was_made_angstrom": 3.9, "bonds": "O at 1.77, O at 1.79, O at 1.80, O at 1.84 Å"}, {"atom": "La24", "share": 0.11, "from_where_the_vacancy_was_made_angstrom": 5.2, "bonds": "O at 2.37, O at 2.37, O at 2.43, O at 2.45, O at 2.58, O at 2.93, O at 3.12 Å"}]}], "unpaired_electrons_tried_in_either_method": [0], "starts": {"HSE06": 1, "r²SCAN": 27}, "largest_force_ev_per_angstrom": 0.018, "relaxed_positions_of_atoms_that_moved_over_0.15_angstrom": {"Al2": [11.69, 7.03, 7.14], "Al11": [12.04, 9.04, 9.84], "Al12": [4.59, 10.89, 8.9], "Al13": [4.49, 2.51, 10.66], "Al18": [2.06, 10.39, 10.26], "Al19": [3.3, 1.04, 0.81], "La22": [5.3, 9.84, 1.52], "La24": [2.39, 7.63, 0.18], "La28": [5.87, 10.05, 5.43], "La31": [1.93, 9.1, 7.08], "O44": [5.36, 9.39, 9.22], "O50": [0.42, 2.78, 2.73], "O54": [12.17, 10.84, 9.9], "O57": [2.86, 10.9, 8.67], "O59": [3.74, 3.0, 0.93], "O60": [9.07, 10.1, 1.14], "O62": [9.36, 4.61, 9.1], "O65": [12.04, 8.7, 0.1], "O69": [3.29, 3.24, 9.64], "O70": [9.68, 1.75, 8.19], "O71": [3.58, 6.41, 4.19], "O77": [11.86, 5.36, 7.53], "O78": [3.35, 10.4, 0.16], "O82": [11.89, 2.71, 6.33], "O83": [4.76, 8.9, 3.71], "O84": [0.42, 7.55, 8.47], "O88": [4.48, 0.74, 10.73], "O90": [4.4, 7.61, 1.55], "O91": [7.74, 8.38, 8.27], "O94": [0.63, -0.19, 6.99], "O95": [4.15, 8.95, 6.64], "O98": [1.72, 1.31, 0.06]}}]}